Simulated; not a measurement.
{"formula": "Rb2Rh3S4", "space_group": "Fmmm", "property": "Bader charges", "method": {"name": "r²SCAN, with Bader's analysis of the density", "program": "our DFT code", "known_error": "In our tests on over 100 crystals, our DFT code's and VASP's mean charges of an element differed by 0.01 e in the median, and by about 0.3 e at most, in perchlorates, where our DFT code's match a calculation with all the electrons."}, "notes": ["A Bader charge is not an oxidation state: in a salt it's usually smaller, and in an alloy it also counts how the atoms share the space.", "Our own script averages the atoms' charges, and gives any maximum of the density on a bond between two like atoms of a non-metal or metalloid to those atoms.", "The remaining notes are on the crystal's structure and ground state.", "r²SCAN can choose the wrong magnetic order, or give one to a crystal that really has none."], "caution": "The crystal's structure or ground state is in some doubt; see the notes after the results.", "structure": {"cell": {"a": 6.011, "b": 10.294, "c": 13.989}, "sites": [["Rb", "8i", 0, 0, 0.342], ["Rh", "4a", 0, 0, 0], ["Rh", "8e", 0.25, 0.25, 0], ["S", "16m", 0, 0.1669, 0.1123]], "relaxed_in": "r²SCAN", "starting_structure": "a calculated one from the Alexandria database"}, "values": {"mean_charges_e": {"Rb": 0.82, "Rh": 0.32, "S": -0.65}, "mean_basin_volumes_Å3": {"Rb": 27.4, "Rh": 18.7, "S": 26.4}}, "ground_state": {"method": "r²SCAN", "program": "our DFT code", "energy_above_hull_meV_per_atom": 0, "magnetic_order": "antiferromagnetic", "kind_of_order_is_decided_in_this_method": false}, "notes_on_the_results": {"notes": ["The remaining notes are on the crystal's structure and ground state.", "The magnetic order is undecided, since the lowest states are too close to rank with confidence.", "Calculated moments can open a gap as narrow as this crystal's in one that is really a metal, as r²SCAN's do in TaSe₂, though a real gap may also be wider.", "The ground state leaves out spin–orbit coupling, which is strong on Rh, and can change or remove the moments, and with them the order and any gap."]}, "run_times": {"this_property": ["Our DFT code, r²SCAN single point with Bader charges (18 atoms, 96 k-points, spin-polarised): 50 s on 16 vCPUs (Intel Xeon)."]}}